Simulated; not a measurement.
{"material": "amorphous Si₀.₉Zn₀.₁O₁.₉ on monolayer MoS₂", "family": "amorphous insulators on monolayer channels", "design": {"channel": "MoS2", "host": "Si", "guest": "Zn", "share": 0.1, "nitrogen": 0}, "what": "band alignment of amorphous Si₀.₉Zn₀.₁O₁.₉ and monolayer MoS₂, as the mean of 16 stacks", "method": "A stack is periodic, with one perfect trigonal prismatic sheet of 12 formula units between the two faces of a film of the insulator. The film was melted and quenched alone by the learned potential PET-MAD, with every mass set to 25 u, and four hydrogens on each face, which extra anions balance (two H₂O in an oxide). Restraints kept it within 21 Å, the anions apart, and each hydrogen on an anion near its face. That potential, with D3's dispersion, laid the sheet on the film and set the stack's height. Then r²SCAN+rVV10 relaxed its atoms for up to about eight steps at Γ, and r²SCAN at one other k-point lined up the sheet and the film's middle by the potentials at their atoms. The insulator's edges are medians over 6 cells of the glass alone, which PET-MAD quenched and r²SCAN relaxed. They are from PBE0 with 1/ε∞ of exact exchange, in one snapshot of PET-MAD's zero-point and 300 K vibrations. The sheet is cut from the 2H crystal, as r²SCAN+rVV10 relaxes that. Its edges are the free sheet's in HSE06, each moved as spin–orbit coupling moves r²SCAN's. The code is our DFT code, but for the crystal, the spin–orbit shifts and the glass's ε∞, which are VASP's. The optical permittivity is from r²SCAN in VASP.", "check_against_measurements": {"summary": "This method failed its check, against 20 barriers for holes by photoemission on MoS₂ and WS₂ of one or more layers. A change of insulator was 1.31 eV off (root mean square), where 0.5 was allowed and predicting no change gives 1.28. The values were 1.0 eV off, and the worst, one each of TiO₂ and ZnO, 2.5 eV. Three changes of channel on silica were 0.95 eV off, against 0.57. Six conduction edges by internal photoemission were from 0.4 eV too low to 1.4 eV too high. These figures are from before hydrogen was tethered to the anions in the melt. The channel's gap, which the barrier for electrons subtracts, is unchecked, as are the density, the permittivity and the bonds.", "properties": {}}, "caveats": ["The barriers rest on the dipoles of the film's faces, which the potential and the assumed amount of hydrogen set, and the standard errors leave that out. The potential feels no long-range field, and nothing keeps a film unpolarised. So a stack's barriers are for the film's middle, between faces whose own can differ by 2 eV. An insulator that is grown on a sheet may meet it quite differently, and its screening of the sheet's gap isn't included.", "A stack has a gap if r²SCAN gives it over 0.3 eV at its one k-point. The others are averaged in, and the mean is unsound if they are the majority.", "By our own rule, a cell is partly crystallised if its cations' strongest Bragg peak is over half a perfect crystal's. Glassy ones have 0.15 to 0.4 of it, and some lie between.", "The hybrid's gaps of these glasses can miss those of real films by about 2 eV either way. Silica's is 9.9 eV against a measured 8.9 (Afanas'ev and Stesmans, 2000).", "The quick quench leaves defects in some films, such as molecules of water, or silicon with under four anions."], "against_photoemission": "This very pair wasn't compared. In the check's SiO₂ on monolayer MoS₂, the insulator's conduction edge over the channel's valence edge is 1.41 eV above one group's measured value. In the check's SiO₂ on multilayer MoS₂, the insulator's conduction edge over the channel's valence edge is 0.97 eV above one group's measured value. This design may miss by another amount.", "percent_of_stacks_with_a_gap": 100.0, "channel_gap_ev": 2.088, "values": {"electron_barrier_ev": 2.503, "hole_barrier_ev": 4.311, "insulator_gap_ev": 8.902, "density_g_cm3": 2.321, "optical_permittivity": 2.149}, "standard_errors_of_sampling": {"electron_barrier_ev": 0.217, "hole_barrier_ev": 0.288, "insulator_gap_ev": 0.227, "density_g_cm3": 0.04, "optical_permittivity": 0.023}, "standard_deviation_between_stacks_ev": 0.834, "with_the_glass_edges_from": {"r2scan": {"electron_barrier_ev": 1.367, "hole_barrier_ev": 1.64}, "hse06": {"electron_barrier_ev": 1.613, "hole_barrier_ev": 2.528}, "dielectric_dependent_pbe0_at_rest": {"electron_barrier_ev": 2.736, "hole_barrier_ev": 4.443}}, "partly_crystallised_but_counted_with_the_rest": {"stacks": "0 of 16", "cells_of_the_glass": "0 of 6"}, "estimate_for_four_sheets": {"how": "No such stack was calculated. Four free sheets' edges are placed by the potentials at their outermost sheet's atoms, in the monolayer's line-up. They are from a 6×6 k-mesh, which can widen the gap by about 0.1 eV.", "electron_barrier_ev": 2.511, "hole_barrier_ev": 4.851, "channel_gap_ev": 1.541}, "definitions": "The barrier for holes is the channel's valence edge less the insulator's, and that for electrons is the insulator's conduction edge less the channel's. By our own rule, the glass's valence edge passes over one filled level for every 20 anions, which in oxides usually puts it 0.2 to 0.7 eV under the highest, and with nitrogen can put it further. Its conduction edge passes over up to as many empty levels that are spread over fewer than ten atoms.", "run_times": ["r²SCAN and HSE06 on the channel in our DFT code, 2 runs (3 to 12 atoms): 8 to 30 s each on 16 vCPUs (AMD EPYC, Intel Xeon).", "melt, quench and vibrations of the glass with PET-MAD, 6 runs (116 atoms): 1,247 to 2,965 s each on 4 vCPUs (AMD EPYC, Intel Xeon).", "r²SCAN relaxation of the glass in our DFT code, 6 runs (116 atoms): 167 to 259 s each on 16 vCPUs (AMD EPYC, Intel Xeon).", "levels of the glass in our DFT code, once with HSE06 and twice with dielectric-dependent PBE0, 6 runs (116 atoms): 216 to 389 s each on 16 vCPUs (AMD EPYC, Intel Xeon).", "melt and quench of the film with PET-MAD, 16 runs (140 atoms): 1,826 to 2,728 s each on 4 vCPUs (AMD EPYC).", "relaxation of the sheet on the film with PET-MAD and D3, 16 runs (176 atoms): 410 to 1,169 s each on 4 vCPUs (AMD EPYC).", "r²SCAN+rVV10 relaxation of the stack in our DFT code, 16 runs (176 atoms): 52 to 173 s each on 16 vCPUs (AMD EPYC, Intel Xeon)."]}